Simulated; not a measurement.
{"formula": "Fe3Al2B2", "space_group": "P2/m", "property": "relaxed structure and formation energy", "method": {"name": "r²SCAN", "program": "dft", "known_error": "On magnetic metals in our tests, it missed measured formation enthalpies by 0.08 eV per atom and volumes by 2% on average. Its competing phases and elements may have used any of our builds. Put on one zero, their energies agreed within 0.13 meV per atom in nine of ten, but about one magnetic run in fifty ended in another state."}, "notes": ["A learned potential took the relaxation's first steps, and DFT finished it. No distortion of lower symmetry was looked for, except any that an order of spins or orbitals brings, so the crystal may be unstable against one.", "In our tests the cohesive energies of 22 transition metals missed by 0.4 eV per atom on average, and a compound carries its elements' errors in proportion.", "The states at the Fermi level are averaged over about 0.1 eV.", "A label such as Fe1 counts that element's sites, in the structure's order.", "The formation energy is relative to ferromagnetic bcc Fe, fcc Al and α-rhombohedral B.", "Our list of phases has no other structure of this formula, so none was compared.", "r²SCAN puts the magnetic metals Cr, Fe and Co too low in energy beside many of their compounds, so one that has been made can seem unstable, most of all where that element is among its competing phases. In our tests, the formation energies of CoSb, Co₂P, Zr₂Co, HfCo₂, FeGe, FeSi and Cr₃Si lay about 0.1 to 0.2 eV per atom above measured ones, but those of Pt's alloys with Cr or Fe (CrPt₃, FePt, FePt₃ and Fe₃Pt) lay about as far below.", "r²SCAN can give a metal moments that are too large, or that the real one lacks, and can choose the wrong order."], "values": {"formation_energy_eV_per_atom": -0.294, "energy_above_hull_meV_per_atom": 3, "cohesive_energy_eV_per_atom": 5.09, "band_gap_eV": 0.0, "states_at_fermi_level_per_eV_per_atom": 0.36, "unenhanced_sommerfeld_coefficient_mJ_per_K2_per_mol_of_atoms": 0.85, "density_g_per_cm3": 5.84, "volume_Å3_per_atom": 9.87, "magnetic_order": "antiferromagnetic", "kind_of_order_is_decided_in_this_method": true, "net_moment_μB_per_formula_unit": 0.0, "dimensions_of_bonding": 3, "is_polar": false, "nearest_neighbours_Å": {"B–B": 1.78, "Fe–B": 2.0, "Al–B": 2.26}, "neighbours": {"Fe1": "4 B (2 at 2.10 and 2 at 2.12 Å), 6 Al (2 at 2.60, 2 at 2.68 and 2 at 2.75 Å) and 5 Fe at 2.69 to 2.89 Å", "Fe2": "6 B (2 at 2.12, 2 at 2.14 and 2 at 2.19 Å), 4 Al (2 at 2.58 and 2 at 2.61 Å) and 6 Fe at 2.66 to 2.89 Å", "Fe3": "2 B at 2.00 Å (89° apart), 6 Al (2 at 2.41, 2 at 2.46 and 2 at 2.49 Å) and 5 Fe at 2.68 to 2.80 Å", "Al1": "1 B at 2.34 Å, 8 Fe at 2.46 to 2.75 Å and 4 Al (1 at 2.67, 2 at 2.80 and 1 at 2.88 Å)", "Al2": "2 B at 2.26 and 2.36 Å, 8 Fe at 2.41 to 2.61 Å and 4 Al (2 at 2.80, 1 at 2.83 and 1 at 2.88 Å)", "B1": "2 B at 1.78 and 1.80 Å (114° apart), 6 Fe (2 at 2.10, 2 at 2.12 and 2 at 2.14 Å) and 1 Al at 2.26 Å", "B2": "1 B at 1.78 Å, 6 Fe (2 at 2.00, 2 at 2.12 and 2 at 2.19 Å) and 2 Al at 2.34 and 2.36 Å"}, "lowest_mixture_of_other_formulas": [{"formula": "Fe2AlB2", "space_group": "Pbam", "share_of_atoms": 0.714, "formation_energy_eV_per_atom": -0.319, "structure_is_from": "our own calculations"}, {"formula": "Fe3Al4", "space_group": "C2/m", "share_of_atoms": 0.2, "formation_energy_eV_per_atom": -0.251, "structure_is_by_analogy": true}, {"formula": "Fe2Al", "space_group": "P-3m1", "share_of_atoms": 0.086, "formation_energy_eV_per_atom": -0.227, "structure_is_from": "Alexandria"}], "energy_above_that_mixture_meV_per_atom": 3}, "structure": {"cell": {"a": 5.744, "b": 2.799, "c": 8.689, "beta": 98.51}, "sites": [["Fe", "2m", 0.0362, 0, 0.2216], ["Fe", "2m", 0.2305, 0, 0.548], ["Fe", "2m", 0.4458, 0, 0.8447], ["Al", "2n", 0.234, 0.5, 0.0114], ["Al", "2n", 0.3989, 0.5, 0.341], ["B", "2n", 0.0289, 0.5, 0.4011], ["B", "2n", 0.228, 0.5, 0.7413]], "relaxed_in": "r²SCAN", "before_relaxation": {"source": "a calculated one from the Open Quantum Materials Database", "space_group": "P2/m", "cell": {"a": 5.688, "b": 2.832, "c": 8.686, "beta": 98.37}, "sites": [["Fe", "2m", 0.0382, 0, 0.2233], ["Fe", "2m", 0.2259, 0, 0.5486], ["Fe", "2m", 0.4459, 0, 0.8418], ["Al", "2n", 0.2361, 0.5, 0.0119], ["Al", "2n", 0.4009, 0.5, 0.3437], ["B", "2n", 0.0302, 0.5, 0.4004], ["B", "2n", 0.2257, 0.5, 0.7418]]}}, "notes_on_the_results": {"notes": ["The hull is built from a list of measured and predicted phases of these elements, in the same method. Most of those were relaxed by a learned potential and then loosely by DFT, which in a few left the potential's cell as it was. Where a further search of such a phase's structure and magnetic order ended lower and lowers the hull, that result counts.", "The relaxed crystal is itself among the listed phases, one from OQMD."]}, "run_times": {"relaxation_and_ground_state": ["The learned potential PET-OMat, first guess at the structure, which DFT may not use (14 atoms): 10 s on 4 vCPUs (AMD EPYC).", "r²SCAN single point, 2 runs (14 atoms, spin-polarised): 12 s (60 k-points) and 16 s (70 k-points) on 4 vCPUs (AMD EPYC).", "r²SCAN single point, 56 runs: from 6 s (14 atoms, 336 k-points, light settings) to 36 s (28 atoms, 336 k-points, spin-polarised) on 16 vCPUs (AMD EPYC), summing to 14 min.", "r²SCAN relaxation, 8 runs (spin-polarised): from 16 s (14 atoms, 294 k-points, 4 steps) to 34 s (28 atoms, 160 k-points, 7 steps) on 16 vCPUs (AMD EPYC), summing to 3.2 min.", "r²SCAN single point, 17 runs (spin-polarised, light settings): from 30 s to 4.0 min (both of those: 28 atoms, 192 k-points) on 16 vCPUs (AMD EPYC), summing to 35 min.", "r²SCAN relaxation (14 atoms, 270 k-points, spin-polarised, 10 steps): 7.0 min on 16 vCPUs (AMD EPYC).", "r²SCAN single point with band energies (28 atoms, 336 k-points, bands at 254 k-points, spin-polarised): 88 s on 16 vCPUs (AMD EPYC).", "Together these used 16 vCPU-hours."]}}